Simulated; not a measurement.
{"formula": "CdI2", "space_group": "P3m1", "property": "band gap", "method": {"name": "HSE06, without phonons or spin–orbit coupling, but for the values that name the coupling", "program": "dft", "known_error": "In our tests on 31 oxides and halides of Zn, Cd, Ga, In, Ge, Sn or Sb, HSE06's gap was nearly always narrower than the measured one, by 0.55 eV on average."}, "notes": ["HSE06's band edges were sought on its k-mesh, at points where the ground state's bands lie at or near their edges, and where its own levels pointed to a narrower gap. So a place that symmetry doesn't fix is usually taken from those bands, and is only rough.", "The change that spin–orbit coupling makes to the gap is from HSE06 made self-consistent with it.", "Coordinates of k are in the reciprocal axes of the conventional cell."], "structure": {"cell": {"a": 4.247, "c": 20.684}, "sites": [["Cd", "1a", 0, 0, 0], ["Cd", "1a", 0, 0, 0.3334], ["Cd", "1b", "1/3", "2/3", 0.6666], ["I", "1a", 0, 0, 0.5835], ["I", "1b", "1/3", "2/3", 0.2503], ["I", "1b", "1/3", "2/3", 0.9169], ["I", "1c", "2/3", "1/3", 0.0832], ["I", "1c", "2/3", "1/3", 0.4165], ["I", "1c", "2/3", "1/3", 0.7498]], "relaxed_in": "r²SCAN+rVV10", "starting_structure": "a calculated one from the Materials Project"}, "values": {"band_gap_eV": 3.21, "gap_type": "indirect", "valence_top_at": "near k = (0, 0.13, 0.17)", "conduction_bottom_at": "L", "least_direct_gap_eV": 3.41, "least_direct_gap_at": "near k = (0.49, 0, 0.25)", "band_gap_with_spin_orbit_eV": 2.87, "least_direct_gap_with_spin_orbit_eV": 3.16}, "measured": ["Measured on CdI2 (phase not stated): band gap 3.48 eV.", "Measured on CdI2 (P63mc): band gap 3.47 eV (an indirect gap, at an unstated temperature, from the absorption edge).", "Measured on CdI2 (hexagonal): band gap 3.47 eV.", "Measured on CdI2 (P63mc): smallest direct gap 3.8 eV (at an unstated temperature, by optical reflectivity, on a single crystal)."], "ground_state": {"method": "r²SCAN+rVV10", "program": "dft", "energy_above_hull_meV_per_atom": 0, "band_gap_eV": 2.67, "band_gap_with_spin_orbit_eV": 2.37, "magnetic_order": "none"}, "run_times": {"this_property": ["HSE06 single point with band energies, 2 runs (9 atoms): 27 s (16 k-points, bands at 4 k-points) and 56 s (36 k-points, bands at 5 k-points) on 16 vCPUs (AMD EPYC).", "HSE06+SOC single point with band energies (9 atoms, 16 k-points, bands at 4 k-points): 2.2 min on 32 vCPUs (AMD EPYC).", "Together these used 92 vCPU-minutes."]}}